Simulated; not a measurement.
{"formula": "Rb3Na3ZnF8", "space_group": "R-3m", "property": "electric field gradients and quadrupole couplings", "method": {"name": "r²SCAN", "program": "dft", "known_error": "In our tests on 74 crystals, 83 quadrupole couplings of various elements lay typically 10% from the measured ones, and within 25% four times in five, though small ones can be far off."}, "notes": ["The gradients are for atoms at rest. Vzz is the tensor's principal value of largest size. A coupling is the size of eQVzz/h, for the isotope's tabulated quadrupole moment Q (Stone, IAEA, INDC(NDS)-0833, 2021). A site's number counts its element's sites in the structure's order.", "The remaining notes are on the crystal's structure and ground state.", "The gap of a halide in r²SCAN is typically 25 to 35% too narrow, by our tests."], "values": {"sites": {"Rb": {"Vzz_1e21_V_per_m2": -11.9, "asymmetry": 0.01, "isotope": "87Rb", "quadrupole_coupling_size_MHz": 38.5, "highest_NQR_line_MHz": 19.2}, "Na": {"Vzz_1e21_V_per_m2": 1.08, "asymmetry": 0.05, "Vzz_axis": "at 79° to its shortest bond (to F)", "isotope": "23Na", "quadrupole_coupling_size_MHz": 2.71, "highest_NQR_line_MHz": 1.36}, "Zn": {"Vzz_1e21_V_per_m2": 1.65, "asymmetry": 0.0, "isotope": "67Zn", "quadrupole_coupling_size_MHz": 4.88, "highest_NQR_line_MHz": 1.46}, "F1": {"Vzz_1e21_V_per_m2": 0.164, "asymmetry": 0.0}, "F2": {"Vzz_1e21_V_per_m2": 4.98, "asymmetry": 0.06}}}, "structure": {"cell": {"a": 6.835, "c": 18.757}, "sites": [["Rb", "9d", 0.5, 0, 0.5], ["Na", "9e", 0.5, 0, 0], ["Zn", "3a", 0, 0, 0], ["F", "6c", 0, 0, 0.2678], ["F", "18h", 0.1467, 0.8533, 0.0599]], "relaxed_in": "r²SCAN", "starting_structure": "a calculated one from the Alexandria database"}, "ground_state": {"method": "r²SCAN", "program": "dft", "energy_above_hull_meV_per_atom": 77, "magnetic_order": "none"}, "notes_on_the_results": {"notes": ["Among the atoms of Na, Vzz lies along 3 different directions."]}, "run_times": {"this_property": ["r²SCAN single point with electric field gradients (15 atoms, 196 k-points): 21 s on 4 vCPUs (Intel Xeon)."]}}